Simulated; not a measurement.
{"formula": "Tl3Ba2NpTe6", "space_group": "C2/m", "property": "orbital make-up of the electronic states", "method": {"name": "r²SCAN+rVV10, with Löwdin's projections of the states", "program": "our DFT code", "known_error": "In our tests on 61 crystals, our DFT code and VASP agreed within 0.05 eV on a centre and 1 point on a share nine times in ten, but another choice of orbitals often changes a share by 10 to 60% of itself, and typically moves a centre by 0.1 eV, or by 0.3 for an early metal's d and 0.7 for a metal's p."}, "notes": ["Our DFT code projects the states on free atoms' orbitals, made orthogonal by Löwdin's method, and our own script averages over energy, so counts and shares are approximate.", "A shell's centre is the mean energy of the middle 80% of its filled states, over all its element's atoms, and its marks are the means around their 10% and 90% points. Its count includes its share of the bonds, so a formally empty shell has one too.", "In reality the 5f states of Np are much changed by spin–orbit coupling and by correlation, which are left out, so their figures are only a rough guide.", "Densities of states are of both spins, and are converged to about 5%, except beside narrow peaks and in dips. Those at the Fermi level are averaged over about 0.1 eV, so beside a steep edge they take in its tail.", "The rest of the states lies in shells that aren't named, such as most elements' outer s, or in no orbital, as between the atoms. Most metals' empty p shells aren't projected on, so their neighbours' counts and shares take in part of that weight.", "The empty d shell of Ba is projected on for the shares, and not for the counts.", "The d shells of Ba and Np are wide enough to take in part of the neighbours' states, so their weight in the filled states and at the Fermi level can be too high.", "These states are calculated without spin–orbit coupling, which would split Ba 5p, Te 5p and Tl 6p.", "The remaining notes are on the crystal's structure and ground state.", "A partly filled 5f shell has several states in r²SCAN, and a calculation can end in one that is up to 0.1 eV per atom above the lowest, with another gap and another ranking of the magnetic orders. In our tests, r²SCAN's volumes for metals with moments on uranium, plutonium or americium ran from 6% too small to 15% too large.", "The ground state's moments on neptunium are the spins alone, without the orbital moments that spin–orbit coupling brings. The real moments on neptunium, and their order, may be quite different, and in many such metals they vanish.", "The ground state's band edges weren't searched for again with spin–orbit coupling, so its gap with that may be too wide. The ground state's two gaps alone don't show whether spin–orbit coupling has inverted the bands.", "r²SCAN+rVV10 can give a metal moments that are too large, or that the real one lacks, and can choose the wrong order."], "caution": "The crystal's structure or ground state is in some doubt; see the notes after the results.", "structure": {"cell": {"a": 8.362, "b": 14.351, "c": 8.124, "beta": 109.61}, "sites": [["Tl", "2a", 0, 0, 0], ["Tl", "4g", 0, 0.3318, 0], ["Ba", "4h", 0, 0.1643, 0.5], ["Np", "2d", 0, 0.5, 0.5], ["Te", "4i", 0.2847, 0, 0.7429], ["Te", "8j", 0.2249, 0.3506, 0.733]], "relaxed_in": "r²SCAN+rVV10", "starting_structure": "a calculated one from the Alexandria database"}, "values": {"filled_shells": {"Tl 6s": {"electrons_per_atom": 1.9, "centre_eV": -4.49, "lower_mark_eV": -5.6, "upper_mark_eV": -0.6}, "Tl 6p": {"electrons_per_atom": 1.2, "centre_eV": null, "lower_mark_eV": null, "upper_mark_eV": -1.0}, "Ba 5p": {"electrons_per_atom": 6.0, "centre_eV": -12.93, "lower_mark_eV": -13.0, "upper_mark_eV": -12.3}, "Np 6d": {"electrons_per_atom": 2.4, "centre_eV": null, "lower_mark_eV": null, "upper_mark_eV": -0.7}, "Np 5f": {"electrons_per_atom": 4.0, "centre_eV": -0.93, "lower_mark_eV": -1.5, "upper_mark_eV": -0.4}, "Te 5s": {"electrons_per_atom": 1.7, "centre_eV": -9.98, "lower_mark_eV": -10.9, "upper_mark_eV": -9.0}, "Te 5p": {"electrons_per_atom": 4.6, "centre_eV": -1.45, "lower_mark_eV": -3.2, "upper_mark_eV": -0.5}}, "states_at_the_fermi_level_per_eV_per_atom": 0.52, "mean_states_per_eV_per_atom_in_ranges_from_the_fermi_level": {"−1.5 to 0 eV": 1.23, "−0.3 to 0 eV": 0.54, "0 to 0.3 eV": 0.27, "0 to 1.5 eV": 0.28}, "shares_at_the_fermi_level_percent": {"Te 5p": 57, "Tl 6s": 16, "Np 5f": 15, "Ba 5d": 5, "Tl 6p": 2, "Np 6d": 2, "Te 5s": 1, "the rest": 2}, "states_at_the_fermi_level_per_eV_per_atom_of_its_element": {"Tl 6s": 0.34, "Tl 6p": 0.045, "Ba 5d": 0.15, "Np 6d": 0.12, "Np 5f": 0.95, "Te 5s": 0.008, "Te 5p": 0.6}}, "ground_state": {"method": "r²SCAN+rVV10", "program": "our DFT code", "energy_above_hull_meV_per_atom": 92, "magnetic_order": "antiferromagnetic"}, "notes_on_the_results": {"notes": ["Part of Tl 6p lies far down, among the s bands, which pull its lower mark down to −10.1 eV, and can pull its centre too, which comes out at −3.18 eV, so neither is given as a value.", "Part of Np 6d lies far down, among the s bands, which pull its lower mark down to −9.9 eV, and can pull its centre too, which comes out at −2.69 eV, so neither is given as a value.", "Energies are from the Fermi level, and states are counted down to −12 eV, or −17 for Tl 6s, Tl 6p, Ba 5p, Np 6d, Te 5s and Te 5p. A shell may have gaps between its marks, so its centre is a mean and needn't be a level. Weight in a distant band can pull a mark far out, and the centre too.", "Within 1.5 eV of the Fermi level the density of states, per eV and atom and averaged over about 0.1 eV, is highest (1.80) at −0.85 eV. It stays above half of that from −2.33 to −0.38 eV, which reaches beyond those 1.5 eV. Unaveraged, it is under 0.002, as in a gap or a very light band, from about +0.27 to +0.77 eV.", "The remaining notes are on the crystal's structure and ground state.", "The ground state's Fermi level lies about 0.2 eV below a gap of about 0.6 eV, with 2 holes between them for every 24 atoms. DFT can miss strong correlation in the 5f bands of neptunium, so the real states at the Fermi level may be quite different."]}, "run_times": {"this_property": ["Our DFT code, r²SCAN+rVV10 single point with density of states, 2 runs (24 atoms, 75 k-points, 405-point k-mesh for the density of states, spin-polarised): 25 to 28 min each on 16 vCPUs (Intel Xeon).", "Of these, the runs added for the analysis of the shells (methods run: r²SCAN+rVV10) used 7.5 vCPU-hours.", "Of these, the runs added for the analysis of the Fermi level (methods run: r²SCAN+rVV10) used 6.8 vCPU-hours.", "A calculation may also rest on runs that weren't added for it."]}}